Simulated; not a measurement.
{"formula": "YIr", "space_group": "Pm-3m", "property": "magnetic ground state among collinear orders", "method": {"name": "r²SCAN", "program": "dft", "known_error": "On metals with no moment on V to Ni or in an f shell in our tests, it told rightly whether a magnet has a net moment or is an antiferromagnet in 4 of 7, gave moments to 7 of 18 that have no magnetic order, and made weak magnets' moments several times too large."}, "notes": ["The moments are spins alone, and a site's is that within a sphere whose radius is about 0.4 of its atom's shortest bond.", "The values with spin–orbit coupling rest on a further run, with no atom moved and the spins started along c. All the others leave it out."], "caution": "Some of these results are doubtful; see the notes after them.", "values": {"magnetic_order": "antiferromagnetic", "kind_of_order_is_decided_in_this_method": false, "net_moment_μB_per_formula_unit": 0.0, "site_moments_μB": {"Ir": [0.22, -0.22]}, "with_spin_orbit": {"sizes_of_spin_moments_μB": {"Ir": 0.18}}, "without_it_on_the_same_k_points": {"sizes_of_spin_moments_μB": {"Ir": 0.22}}, "list_of_orders": [{"order": "the ground state's order (spins opposed in 1/3 of the Ir–Ir pairs at 3.42 Å)", "energy_meV_per_magnetic_atom": -0.7}, {"order": "parallel spins", "energy_meV_per_magnetic_atom": 0}, {"order": "spins opposed in 1/6 of the Ir–Ir pairs at 3.42 Å", "energy_meV_per_magnetic_atom": 1.5}, {"order": "no moments", "energy_meV_per_magnetic_atom": 6.2}]}, "structure": {"cell": {"a": 3.417}, "sites": [["Y", "1a", 0, 0, 0], ["Ir", "1b", 0.5, 0.5, 0.5]], "relaxed_in": "r²SCAN", "starting_structure": "a measured one from the Crystallography Open Database"}, "ground_state": {"method": "r²SCAN", "program": "dft", "energy_above_hull_meV_per_atom": 0}, "notes_on_the_results": {"notes": ["By their coarse meshes of k-points, the list's energies can be several meV off.", "The magnetic order is undecided, since the lowest states are too close to rank with confidence. The values are for one of them. Spins are opposed in 1/3 of the Ir–Ir pairs at 3.42 Å and in 2/3 at 4.83 Å. The spins form alternating (100) layers, 3.4 Å apart. DFT often gives a metal weak moments that the real one lacks, so this one's may not be real.", "This is the lowest state found from six collinear starts. The list's distances and energies, per Ir, are from rougher runs with fewer k-points, on the structure relaxed from parallel spins. With the two compared states relaxed and with the full k-points, this state lies 3.1 meV per Ir below parallel spins.", "In its magnetic order, a distortion strains the crystal by up to 0.9%, which is averaged out in the structure that is given."]}}